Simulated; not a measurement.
{"property": "core-level binding energies and their shifts (XPS)", "surface": "bare RuAl(110)", "species": "WOCl4 (tetrachlorooxotungsten), after a reaction on the surface. It is split into Cl3OW (bonded to the surface's Al and Ru) and Cl (bonded to the surface's Al and Ru). Within the adsorbate 1 W–Cl bond opened.", "structure_from": "r²SCAN+rVV10 in our DFT code relaxed it, after a search with a learned potential. That search was for the whole adsorbate and met this product on the way, so other products may lie lower, and the barrier to it wasn't calculated. In that functional it lies at -4.57 eV from the clean slab and the free adsorbate.", "series": ["Core levels of the products of the adsorption of compounds of W on bare RuAl(110), changing the ligands", "Core levels of the products of the adsorption of WOCl4 on bare silicides and aluminides, changing the compound"], "slab": "The slab was cut from the bulk crystal, with 4 atomic layers. The lowest 2 are held at the bulk's places. Here its cell has 32 Ru, 32 Al, W, O and 4 Cl in all, on 1.00 nm², which makes 1.00 of the added species per nm².", "definition": "A binding energy is the energy that takes one electron out of that atom's core shell, with the other electrons relaxed and the nuclei held, as in the main line of an X-ray photoelectron spectrum (XPS). It counts from the Fermi level. For a shift from a gas, the clean face's work function is added. A shift is this line less the other, so that a positive one is a higher binding energy. Its initial-state part is the change in the depth of the shell's Kohn–Sham level without a hole, and its final-state part is the rest, which is negative where the hole is better screened. Satellites, multiplets and vibrations are left out.", "method": "Plane-wave PAW DFT in VASP 6.6.1, in r²SCAN, RPBE and PBEsol, all on that one structure, with a cutoff of 450 eV, real-space projectors, Gaussian smearing of 0.15 eV, a Γ-centred 3×3 mesh, and the Coulomb kernel cut off across the vacuum. The PAW files are Ru, Al_GW, W_sv_GW, O and Cl_GW. Each energy is the difference of two self-consistent total energies, with and without the hole (ΔSCF). The hole is spherical and has no spin, and the rest of the core is frozen. The runs have no spin. The electron goes to the Fermi level. Our own classical correction, for a charge and its mirror image with the calculated dipole, takes out the repulsion of the hole's periodic images. Charges are Bader's, from critic2, and count the hole's own. They're only a rough guide to a shift, since a hole makes its atom's basin swell, and the border between two atoms of one element moves easily. So a species' gain of Bader electrons overstates what the hole draws from the slab, most of all where its atom is bonded to the surface. A bond here is a distance within about 0.4 Å of the sum of two covalent radii.", "scale": "The calculation gives only differences, so each functional is made to match one measured line of each element, which no shift depends on: W 4f7/2 at 31.4 eV from the Fermi level in tungsten (as given by the X-Ray Data Booklet); Cl 2p3/2 at 207.39 eV in HCl gas (as given by Beach, 1985); O 1s at 539.9 eV in H2O gas (as given by Ozaki et al., 2016); Ru 3d5/2 at 280 eV from the Fermi level in ruthenium (as given by the X-Ray Data Booklet); Al 2p3/2 at 72.7 eV from the Fermi level in aluminium (as given by Preobrajenski et al., 2021).", "known_errors": "Our lab check was on faces of metals, clean and with atoms or small molecules. r²SCAN missed 19 measured shifts of the substrate's own top atoms by 0.07 eV on average, or 20% of their mean size (RPBE by 0.06 eV and PBEsol by 0.06 eV), and by 0.1 at most, and had the right sign in 15 of the 15 of 0.2 eV or more. It missed 34 binding energies by 0.20 eV on average, or 0.05% (RPBE by 0.26 eV and PBEsol by 0.27 eV), and by 0.7 at most. In a change of those from one species or surface to another it missed by 0.29 eV, or 23% of the changes' mean size. That met our own marks. It had no case like this one, with such a species on this sort of substrate, so these values' errors may be larger. A transition metal's own line in a compound is less sure: r²SCAN missed 6 measured shifts of Ti, Cr, Fe and Co between gases by 0.45 eV on average, or 18% (HSE06 by 0.30 eV). The scale of W, Ru and Al is set in a metallic crystal, and carries over to other materials less well. On such scales r²SCAN's binding energies of gases were off from measurements by -0.1 to +0.1 eV for Sn, -1.2 to -0.3 eV for Ti, -1.1 to -0.3 eV for Cr, +0.3 to +0.4 eV for Fe and +0.2 to +0.9 eV for Co (at most 0.3%), and no other element was tested. A distance between such a line and another element's has that error too, and shifts between like compounds should be surer. On the molecules by which we chose the PAW files, r²SCAN's shifts differed on average from those of all-electron PySCF, whose whole core relaxes, by 0.07 eV for W (1%; 4 molecules; 0.03 eV in the final-state part alone), 0.09 eV for Cl (3%; 7 molecules; 0.03 eV in the final-state part alone), 0.03 eV for O (2%; 8 molecules; 0.05 eV in the final-state part alone), 0.34 eV for Ru (5%; 3 molecules; 0.07 eV in the final-state part alone) and 0.15 eV for Al (6%; 6 molecules; 0.09 eV in the final-state part alone). In tests on Al, Cu or Ru, a line moved by 0.02 eV on average and 0.07 at most with the holes twice as far apart, at the same coverage (6 holes, in PBEsol); by 0.01 eV on average and 0.02 at most with a finer k-mesh (6 holes, in PBEsol); by 0.04 eV on average and 0.14 at most with a cutoff of 600 eV and exact projectors (6 holes, in r²SCAN). At the top of a tall species the holes' distance moved one by 0.11 eV. No thicker slab of a metal was tested. No shift of a surface species from a free molecule was checked against measurements, and such a one also has the error of the face's vacuum level. The lines are for this coverage, and include the field of the species in the other cells. In three PBEsol tests outside metals, a quarter of the coverage moved a line by 0.14 to 0.37 eV, or 14 to 27% of the species' change to the vacuum level. A line also depends on its structure: bonds 0.02 Å shorter moved one molecule's Hf 4f by 0.22 eV.", "not_calculated": "The lines of 1 further sort of atom in or beside the species.", "substrate": {"about": "Its own lines are of a hole in a supercell of 128 atoms of the bulk crystal, at the slab's calculated lattice. The scales' crystals have lattices of their own, so even a pure metal's line can differ a little from the one that sets its scale.", "binding_energy_eV": {"Ru 3d5/2": {"r²SCAN": 278.67, "RPBE": 278.71, "PBEsol": 278.68}, "Al 2p3/2": {"r²SCAN": 71.62, "RPBE": 71.71, "PBEsol": 71.67}}, "clean_face's_work_function_eV": {"r²SCAN": 4.75, "RPBE": 4.58, "PBEsol": 4.8}, "work_function_with_the_species_in_r²SCAN_eV": 5.07}, "lines": [{"line": "W 4f7/2", "atom": "W1", "which_is": "W in Cl3OW, bonded to O and 3 Cl, and to 2 Ru and Al of the surface", "atoms_like_it_with_itself": 1, "bond_lengths_ang": {"O": [1.77], "Cl": [2.29, 2.34, 2.87], "surface Ru": [2.41, 2.6], "surface Al": [3.2]}, "height_over_the_clean_face's_outermost_heavy_atom_ang": 2.1, "binding_energy_eV": {"r²SCAN": 32.95, "RPBE": 32.83, "PBEsol": 32.81}, "shifts": [{"from": "free WOCl4's W bonded to O and 4 Cl", "eV": {"r²SCAN": -5.19, "RPBE": -5.0, "PBEsol": -4.81}, "initial-state_part_in_r²SCAN_eV": -2.03, "final-state_part_in_r²SCAN_eV": -3.16}], "in_r²SCAN": {"bader_charge_without_and_with_the_hole_e": [1.75, 1.29], "species'_gain_of_bader_electrons_with_the_hole": 1.24, "correction_for_the_hole's_images_already_included_eV": 0.0}}, {"line": "Cl 2p3/2", "atom": "Cl2", "which_is": "Cl, bonded to Al and 2 Ru of the surface", "atoms_like_it_with_itself": 1, "bond_lengths_ang": {"surface Al": [2.46], "surface Ru": [2.47, 2.49]}, "height_over_the_clean_face's_outermost_heavy_atom_ang": 1.9, "binding_energy_eV": {"r²SCAN": 198.62, "RPBE": 198.69, "PBEsol": 198.76}, "shifts": [{"from": "free WOCl4's Cl bonded to W", "eV": {"r²SCAN": -2.64, "RPBE": -2.63, "PBEsol": -2.46}, "initial-state_part_in_r²SCAN_eV": -0.02, "final-state_part_in_r²SCAN_eV": -2.62}], "in_r²SCAN": {"bader_charge_without_and_with_the_hole_e": [-0.62, -0.1], "species'_gain_of_bader_electrons_with_the_hole": 0.58, "correction_for_the_hole's_images_already_included_eV": -0.01}}, {"line": "O 1s", "atom": "O3", "which_is": "O in Cl3OW, bonded to W, and to Al of the surface", "atoms_like_it_with_itself": 1, "bond_lengths_ang": {"W": [1.77], "surface Al": [2.02]}, "height_over_the_clean_face's_outermost_heavy_atom_ang": 2.1, "binding_energy_eV": {"r²SCAN": 530.26, "RPBE": 530.3, "PBEsol": 530.46}, "shifts": [{"from": "free WOCl4's O bonded to W", "eV": {"r²SCAN": -3.84, "RPBE": -3.79, "PBEsol": -3.61}, "initial-state_part_in_r²SCAN_eV": -1.3, "final-state_part_in_r²SCAN_eV": -2.54}], "in_r²SCAN": {"bader_charge_without_and_with_the_hole_e": [-1.09, -0.74], "species'_gain_of_bader_electrons_with_the_hole": 0.84, "correction_for_the_hole's_images_already_included_eV": 0.0}}, {"line": "Cl 2p3/2", "atom": "Cl4", "which_is": "Cl in Cl3OW, bonded to W, and to Al and 2 Ru of the surface", "atoms_like_it_with_itself": 1, "bond_lengths_ang": {"W": [2.87], "surface Al": [2.41], "surface Ru": [2.55, 2.6]}, "height_over_the_clean_face's_outermost_heavy_atom_ang": 2.0, "binding_energy_eV": {"r²SCAN": 198.94, "RPBE": 198.98, "PBEsol": 199.04}, "shifts": [{"from": "free WOCl4's Cl bonded to W", "eV": {"r²SCAN": -2.32, "RPBE": -2.34, "PBEsol": -2.18}, "initial-state_part_in_r²SCAN_eV": 0.39, "final-state_part_in_r²SCAN_eV": -2.71}], "in_r²SCAN": {"bader_charge_without_and_with_the_hole_e": [-0.64, -0.12], "species'_gain_of_bader_electrons_with_the_hole": 0.6, "correction_for_the_hole's_images_already_included_eV": 0.0}}, {"line": "Cl 2p3/2", "atom": "Cl5", "which_is": "Cl in Cl3OW, bonded to W, and to Ru of the surface", "atoms_like_it_with_itself": 1, "bond_lengths_ang": {"W": [2.34], "surface Ru": [2.45]}, "height_over_the_clean_face's_outermost_heavy_atom_ang": 2.6, "binding_energy_eV": {"r²SCAN": 199.11, "RPBE": 199.17, "PBEsol": 199.2}, "shifts": [{"from": "free WOCl4's Cl bonded to W", "eV": {"r²SCAN": -2.15, "RPBE": -2.15, "PBEsol": -2.01}, "initial-state_part_in_r²SCAN_eV": 0.36, "final-state_part_in_r²SCAN_eV": -2.51}], "in_r²SCAN": {"bader_charge_without_and_with_the_hole_e": [-0.48, -0.01], "species'_gain_of_bader_electrons_with_the_hole": 0.72, "correction_for_the_hole's_images_already_included_eV": -0.01}}, {"line": "Cl 2p3/2", "atom": "Cl6", "which_is": "Cl in Cl3OW, bonded to W", "atoms_like_it_with_itself": 1, "bond_lengths_ang": {"W": [2.29]}, "height_over_the_clean_face's_outermost_heavy_atom_ang": 3.9, "binding_energy_eV": {"r²SCAN": 198.55, "RPBE": 198.62, "PBEsol": 198.63}, "shifts": [{"from": "free WOCl4's Cl bonded to W", "eV": {"r²SCAN": -2.71, "RPBE": -2.7, "PBEsol": -2.59}, "initial-state_part_in_r²SCAN_eV": -0.72, "final-state_part_in_r²SCAN_eV": -1.99}], "in_r²SCAN": {"bader_charge_without_and_with_the_hole_e": [-0.53, 0.04], "species'_gain_of_bader_electrons_with_the_hole": 0.85, "correction_for_the_hole's_images_already_included_eV": -0.08}}, {"line": "Ru 3d5/2", "atom": "Ru7", "which_is": "surface Ru bonded to 6 Al and 4 Ru, and to Cl and W of the species", "atoms_like_it_with_itself": 2, "bond_lengths_ang": {"Al": [2.55, 2.57, 2.63, 2.69, 2.71, 2.72], "Ru": [2.94, 3.02, 3.07, 3.09], "species Cl": [2.45], "species W": [2.6]}, "height_over_the_clean_face's_outermost_heavy_atom_ang": 0.2, "binding_energy_eV": {"r²SCAN": 279.17, "RPBE": 279.18, "PBEsol": 279.16}, "shifts": [{"from": "the substrate's own line", "eV": {"r²SCAN": 0.51, "RPBE": 0.48, "PBEsol": 0.48}, "initial-state_part_in_r²SCAN_eV": 0.53, "final-state_part_in_r²SCAN_eV": -0.02}], "in_r²SCAN": {"bader_charge_without_and_with_the_hole_e": [-1.43, -1.34], "correction_for_the_hole's_images_already_included_eV": 0.0}}, {"line": "Al 2p3/2", "atom": "Al8", "which_is": "surface Al bonded to 6 Ru and 4 Al, and to Cl and W of the species", "atoms_like_it_with_itself": 1, "bond_lengths_ang": {"Ru": [2.52, 2.54, 2.55, 2.58, 2.58, 2.63], "Al": [2.92, 2.95, 2.98, 3.0], "species Cl": [2.46], "species W": [3.2]}, "height_over_the_clean_face's_outermost_heavy_atom_ang": 0.0, "binding_energy_eV": {"r²SCAN": 72.4, "RPBE": 72.45, "PBEsol": 72.41}, "shifts": [{"from": "the substrate's own line", "eV": {"r²SCAN": 0.78, "RPBE": 0.74, "PBEsol": 0.74}, "initial-state_part_in_r²SCAN_eV": 0.86, "final-state_part_in_r²SCAN_eV": -0.08}], "in_r²SCAN": {"bader_charge_without_and_with_the_hole_e": [1.96, 0.6], "correction_for_the_hole's_images_already_included_eV": 0.0}}, {"line": "Ru 3d5/2", "atom": "Ru9", "which_is": "surface Ru bonded to 6 Al and 4 Ru, and to Cl of the species", "atoms_like_it_with_itself": 3, "bond_lengths_ang": {"Al": [2.48, 2.54, 2.58, 2.58, 2.62, 2.63], "Ru": [2.88, 2.98, 2.98, 3.08], "species Cl": [2.47]}, "height_over_the_clean_face's_outermost_heavy_atom_ang": 0.0, "binding_energy_eV": {"r²SCAN": 278.61, "RPBE": 278.65, "PBEsol": 278.64}, "shifts": [{"from": "the substrate's own line", "eV": {"r²SCAN": -0.06, "RPBE": -0.06, "PBEsol": -0.04}, "initial-state_part_in_r²SCAN_eV": 0.04, "final-state_part_in_r²SCAN_eV": -0.1}], "in_r²SCAN": {"bader_charge_without_and_with_the_hole_e": [-1.62, -1.49], "range_of_the_like_atoms'_initial-state_shifts_from_this_one_eV": [-0.09, 0.06], "correction_for_the_hole's_images_already_included_eV": 0.0}}, {"line": "Al 2p3/2", "atom": "Al10", "which_is": "surface Al bonded to 6 Ru and 3 Al, and to Cl of the species", "atoms_like_it_with_itself": 1, "bond_lengths_ang": {"Ru": [2.48, 2.52, 2.54, 2.56, 2.67, 2.75], "Al": [2.84, 2.97, 2.99], "species Cl": [2.41]}, "height_over_the_clean_face's_outermost_heavy_atom_ang": 0.0, "binding_energy_eV": {"r²SCAN": 72.2, "RPBE": 72.26, "PBEsol": 72.24}, "shifts": [{"from": "the substrate's own line", "eV": {"r²SCAN": 0.58, "RPBE": 0.56, "PBEsol": 0.57}, "initial-state_part_in_r²SCAN_eV": 0.74, "final-state_part_in_r²SCAN_eV": -0.16}], "in_r²SCAN": {"bader_charge_without_and_with_the_hole_e": [1.89, 0.57], "correction_for_the_hole's_images_already_included_eV": 0.0}}], "agreement_of_the_functionals": {"shifts_whose_sign_they_agree_on": 9, "shifts_whose_sign_they_disagree_on": 0, "other_shifts_within_0.1_eV_of_zero_in_one_or_more": 1, "their_mean_span": "0.13 eV, or 6% of the shifts' mean size"}, "clean_face's_top_atoms'_binding_energies_in_r²SCAN_eV": ["Ru bonded to 6 Al and 4 Ru, 0.0 Å deep: 278.53", "Al bonded to 6 Ru and 4 Al, 0.0 Å deep: 71.71", "Al bonded to 8 Ru and 6 Al, 2.1 Å deep: 71.68", "Ru bonded to 8 Al and 6 Ru, 2.1 Å deep: 278.81"], "structure": {"about": "In Å, with z along the outward normal. The atoms with lines are numbered, and the rest of the species and the slab's nearest atoms follow.", "cell_ang": [[11.907, 0.0, 0.0], [-5.954, 8.42, 0.0], [0.0, 0.0, 21.0]], "atoms": ["W1 0.00 0.00 0.00", "Cl2 0.25 3.94 -0.15", "O3 0.02 -1.77 0.00", "Cl4 -2.81 -0.59 -0.13", "Cl5 2.24 0.50 0.47", "Cl6 -0.73 1.20 1.81", "Ru7 1.72 0.38 -1.91", "Al8 0.21 2.43 -2.08", "Ru9 1.66 4.56 -2.08", "Al10 -2.75 -1.92 -2.13", "Al 0.23 -1.86 -2.01", "Ru -1.29 0.41 -1.99", "Ru -1.22 4.64 -2.04", "Ru -1.24 -1.76 -4.14", "Ru -4.23 -1.77 -4.20", "Ru -1.24 2.45 -4.17", "Al 0.21 4.58 -4.18", "Ru -4.11 0.38 -2.09", "Ru -1.22 -3.97 -2.12", "Al 3.19 2.48 -2.13", "Ru 1.70 2.44 -4.18", "Al 3.20 4.55 -4.20", "Al 3.21 -1.78 -2.13", "Al 0.24 6.77 -2.15", "Al 0.23 0.34 -4.17", "Al 3.20 0.35 -4.20", "Al -2.71 2.55 -2.10", "Ru 4.65 0.36 -2.13", "Ru 1.69 -1.74 -4.16", "Al -2.77 0.35 -4.23", "Ru -4.23 4.52 -2.14"]}, "run_times": ["the ground state of a slab in VASP, in PBEsol and then RPBE and then r²SCAN (70 atoms): 1,315 s on 16 vCPUs (AMD EPYC).", "a core hole of a slab in VASP, in PBEsol and then RPBE and then r²SCAN, 10 runs (70 atoms): 1,019 to 2,002 s each on 16 vCPUs (AMD EPYC, Intel Xeon)."]}